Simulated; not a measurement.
{"formula": "AgGaCr2O8·2H2O", "space_group": "P-1", "property": "spin–orbit splittings at the band edges", "method": {"name": "r²SCAN with spin–orbit coupling", "program": "dft", "known_error": "In our tests on 11 semiconductors with no atom heavier than tellurium, r²SCAN's split-off energies were typically 5% under the measured ones (in Carrier and Wei, arXiv:cond-mat/0403409), while its gaps are usually too narrow, and its spin splittings have had only one test against measurement (Sakano et al., arXiv:1205.3005)."}, "notes": ["The bands, and so the gap, were made self-consistent with spin–orbit coupling, with no atom moved.", "The crystal has an inversion, which with time reversal keeps every level twofold, so no band's spins are split.", "Coordinates of k are in the reciprocal axes of the conventional cell.", "The remaining notes are on the crystal's structure and ground state.", "The gap in r²SCAN is typically 20 to 30% too narrow, by our tests."], "values": {"r²SCAN_gap_without_the_coupling_eV": 1.56, "r²SCAN_gap_with_the_coupling_eV": 1.53, "valence_top_at": "zone-boundary point k = (0.5, 0, −0.5)", "conduction_bottom_at": "zone-boundary point k = (0.5, 0, 0)", "valence_spin_splitting_meV": 0, "valence_spin_splitting_coefficient_α_eV_Å": 0, "conduction_spin_splitting_meV": 0, "conduction_spin_splitting_coefficient_α_eV_Å": 0}, "structure": {"cell": {"a": 5.423, "b": 5.892, "c": 7.229, "alpha": 111.58, "beta": 90.4, "gamma": 116.31}, "sites": [["Ag", "1a", 0, 0, 0], ["Ga", "1b", 0, 0, 0.5], ["Cr", "2i", 0.4036, 0.7718, 0.1964], ["O", "2i", 0.1694, 0.3977, 0.5665], ["O", "2i", 0.2401, 0.0713, 0.7417], ["O", "2i", 0.2721, 0.486, 0.2281], ["O", "2i", 0.2837, 0.9813, 0.3377], ["O", "2i", 0.3138, 0.7028, 0.9624], ["H", "2i", 0.2358, 0.4702, 0.464], ["H", "2i", 0.2551, 0.5367, 0.7072]], "relaxed_in": "r²SCAN", "starting_structure": "a calculated one from the Open Quantum Materials Database"}, "ground_state": {"method": "r²SCAN", "program": "dft", "energy_above_hull_meV_per_atom": 0, "magnetic_order": "none"}, "notes_on_the_results": {"notes": ["Without the coupling, neither edge is a threefold level that lies clear of the other bands, so no split-off energy is given."]}, "run_times": {"this_property": ["r²SCAN+SOC single point with band energies (18 atoms, 60 k-points, with a search for the band edges over many further k-points): 10 s on 16 vCPUs (AMD EPYC)."]}}